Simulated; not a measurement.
{"fragment": "HCl", "formula": "HCl", "covered_by": "C*, 13 in the cell, or 9.3 a nm²", "face": "Al₃Ta(110)", "about": "Part of a network of reactions for the thermal atomic layer deposition of Al3Ta on itself. The slab was cut from the crystal at rev-vdW-DF2's lattice (a = 3.846, c = 8.550 Å), and is 8.1 Å thick, with its lowest 57% of atoms held and Al outermost. In rev-vdW-DF2 it had the lowest surface energy of 23 endings of 9 low-index faces that aren't polar, each in its smallest cell, at chemical potentials midway between those of the film's equilibria with its two neighbouring solids. In rev-vdW-DF2's tests of this slab with Cl, CO and an adatom, a finer k-mesh than the energies' moved an energy of adsorption by up to 0.01 eV (0.7%), a wider cell (where the site was the same) by 0.01 eV (0.6%), and more held layers by 0.04 eV (2.3%), where the percentages are of those energies' mean size.", "method": "Plane-wave PAW DFT in our DFT code. rev-vdW-DF2 made the structures and vibrations, from starts that learned potentials proposed, and r²SCAN+rVV10, optB88-vdW and RPBE are single points on those structures. optB88-vdW is close kin to rev-vdW-DF2, so their agreement shows little. RPBE has no dispersion, so it binds large fragments too weakly, to the slab and to each other. A star marks what is adsorbed. Energies are electronic, with no zero-point energy unless they say so. PET-MAD ran with D3 dispersion. The slab is Al66Ta18, with its lowest 48 atoms held, in a cell of 1.40 nm² by 25 Å, with a dipole correction. Its k-mesh is 2×2 shifted for structures and 3×3 for energies, which are extrapolated from a Gaussian smearing of 0.2 eV. Each energy had a search for lower electronic states. rev-vdW-DF2's also tested for a magnet, and the other methods have spin only where it found one. In a bond or a structure the slab's atoms are marked (s) and the layer's (l), and z is from the slab's highest atom under the layer alone. Atoms count as bonded within 1.22 times the sum of their covalent radii plus 0.1 Å, and hollows of different stacking aren't told apart. Wavenumbers are with the slab held still, so by the reduced mass the stretch of a bond to one of its atoms is too low, by up to about half where that atom is much the lighter. The layer is held still too, so the stretch of a heavy atom's bond to one of its light atoms can be several times too low. The layer's copies are spectators, and whatever the equation names is added to them. Every structure has that same count, which stay whole on the slab but are arranged anew, and its energy is taken against the layer alone, as its own search arranged it, which needn't be the lowest way. What is added can squeeze the spectators into the rest of a small cell, which can cost more than on a wide face at this coverage. Only a metal atom that is added, bare or in a complex, may bond to spectators, and not if one of its ligands is their like. Any other bond to one counts as another species, and so as another step. Whether such a layer would form, or last at a process's temperature, isn't tested here.", "the_layer_alone_in_rev-vdW-DF2": {"copies_by_their_bonds": {"C to 4 Al and 1 Ta": 7, "C to 3 Al and 1 Ta": 4, "C to 5 Al and 2 Ta": 1, "C to 4 Al and 2 Ta": 1}, "copies_under_a_slab_atom": 6, "it_rebuilds_the_face": "It moves atoms of the slab by up to about 1.7 Å."}, "known_errors": ["Against 9 binding energies of H, O and small molecules on Ru, Rh and Ir, derived from measurements, the mean absolute error was 0.33 eV (29% of the mean size) in rev-vdW-DF2, 0.49 (43%) in r²SCAN+rVV10, 0.33 (29%) in optB88-vdW and 0.29 (25%) in RPBE. In rev-vdW-DF2, all of them were too strong. RPBE's error is mostly that of NH₃ and two alkanes, which it binds too weakly or not at all. In rev-vdW-DF2, 7 differences between them of over 0.2 eV (0.61 on average) were 25% off, and 100% had the right sign. So rev-vdW-DF2 missed our pass mark (0.2 eV and 25%, with differences under 50% off and 85% right in sign). Trends between faces are barely tested. No measured case had a halogen, a precursor or a large ligand, or was on Mo or a compound.", "That check is of clean faces. Among spectators only two values were checked, water's binding among O on Ru and CO's barrier to burning among O on Rh (with 0.44 of a layer, against the measured 0.5), and the mean absolute error was 0.18 eV (20% of the mean size) in rev-vdW-DF2, 0.33 (37%) in r²SCAN+rVV10, 0.18 (21%) in optB88-vdW and 0.27 (30%) in RPBE. These are too few for a pass.", "A lower arrangement may exist. A fragment that is no step's reactant has seldom had such a start.", "Of 161 random states and tops on covered faces, a search twice as long from another seed found one lower by over 0.1 eV for 29 (18%), by 1.12 eV at most, and only a higher one for 25. It found one for 1 of the 2 that had none.", "In 14 random cases with no spin in the narrower cells, VASP's r²SCAN+rVV10 gave the saddles' heights over their two ends within 0.008 eV of this program's on average (1.0% of their mean size), and 0.04 eV at worst."], "search": "The learned potential PET-MAD relaxed 124 starts, and then 64 changes to the lowest. Some were set aside, as it bonded to a spectator (41 starts); two spectators came within bonding distance (37 starts); it broke up (24 starts); one of the slab's atoms left its site (3 starts). Another learned potential relaxed the lowest again. DFT relaxed 4 of the proposed structures.", "reaction": "HCl(g) → HCl*", "its_energy_eV": {"covered": {"rev-vdW-DF2": -0.42, "r²SCAN+rVV10": -0.45, "optB88-vdW": -0.44, "RPBE": -0.04, "range": "0.41 eV, 121% of their mean size (0.03 eV without RPBE)", "signs": "agree"}, "clean": {"rev-vdW-DF2": -0.28, "r²SCAN+rVV10": -0.27, "optB88-vdW": -0.3, "RPBE": -0.05}}, "rise_from_the_clean_face_eV": {"rev-vdW-DF2": -0.14, "r²SCAN+rVV10": -0.17, "optB88-vdW": -0.14, "RPBE": 0.01, "range": "0.18 eV, 157% of their mean size (0.03 eV without RPBE)", "signs": "too near zero to tell"}, "in_rev-vdW-DF2": {"bonded": "no bond to the slab", "bonded_on_the_clean_face": "no bond to the slab", "bonds_to_the_slab_Å": "none, and the nearest contact is 2.71 Å", "own_bonds_Å": {"Cl1–H2": 1.36}, "bader_charge_e": "not given, as its basins were doubtful", "work_function_eV": {"the_layer_alone": 3.86, "with_it": 4.09}, "wavenumbers_cm-1": "32 35 83 508 618 1955", "to_the_nearest_spectators_Å": ["H2–C(l) 1.95", "Cl1–C(l) 3.60", "Cl1–C(l) 3.94"], "structure_Å": "Cl1 0.00 0.00 1.25; H2 0.43 0.51 0.07; C(l) 0.59 1.45 -1.63; C(l) 0.78 -1.58 -1.89; C(l) -2.26 -1.42 -1.65"}, "doubts": ["Some of these results are doubtful; see the notes after them."], "notes_on_the_results": {"doubts": ["HCl*, with the layer, moves an atom of the slab by about 1.7 Å, so it doesn't simply lie on the face as that was cut.", "In rev-vdW-DF2 2 of 4 starts of HCl* didn't stay as they were. The lowest of those became Cl* + H*, 2.58 eV below the given state, which may be short-lived."]}, "run_times": ["a search for a fragment's layers with the learned potential PET-MAD (102 atoms): 2,537 s on 16 vCPUs (AMD EPYC).", "anneals by molecular dynamics, and relaxations with a learned potential, and not DFT (97 atoms): 112 s on one shared H100.", "relaxations with a learned potential, and not DFT, 2 runs (97 to 99 atoms): 2 to 3 s each on one shared H100.", "rev-vdW-DF2 relaxation of a slab in our DFT code, 8 runs (97 to 99 atoms): 92 to 303 s each on 16 vCPUs (AMD EPYC, Intel Xeon).", "rev-vdW-DF2 single point on a slab in our DFT code, with a search for lower electronic states, 4 runs (97 to 99 atoms): 45 to 272 s each on 16 vCPUs (AMD EPYC, Intel Xeon).", "a search for a fragment's poses with the learned potential PET-MAD (86 atoms): 95 s on 16 vCPUs (AMD EPYC).", "a search for a fragment's poses among spectators with the learned potential PET-MAD (99 atoms): 1,041 s on 16 vCPUs (Intel Xeon).", "r²SCAN+rVV10 single point on a slab in our DFT code, with a search for lower electronic states, 2 runs (97 to 99 atoms): 262 to 309 s each on 16 vCPUs (Intel Xeon).", "optB88-vdW single point on a slab in our DFT code, with a search for lower electronic states, 2 runs (97 to 99 atoms): 51 to 70 s each on 16 vCPUs (AMD EPYC, Intel Xeon).", "RPBE single point on a slab in our DFT code, with a search for lower electronic states, 2 runs (97 to 99 atoms): 43 to 103 s each on 16 vCPUs (AMD EPYC, Intel Xeon).", "rev-vdW-DF2 force constants of an adsorbate by finite differences in our DFT code (99 atoms): 277 s on 16 vCPUs (AMD EPYC)."]}